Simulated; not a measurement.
{"material": "amorphous Si₇₂Ca₂₈ oxide", "nominal_atomic_percent": {"Ca": 10.29, "O": 63.24, "Si": 26.47}, "how_its_cells_were_made": "The learned potential PET-MAD-S 1.6 cooled 6 melts of about 98 atoms (starting temperature 4000 to 4400 K) at 87 to 96 K/ps, with its pressure corrected to DFT's, to 45% of their starting temperature, and then to 300 K in a few ps. VASP, in r²SCAN+rVV10 without spin, then relaxed each glass's atoms and volume at 0 K. Springs kept the hot anions from pairing. So fast a quench leaves more disorder than a real glass has, and the composition may really crystallise or unmix.", "cells": 6, "density": {"method": "The volume that VASP's r²SCAN+rVV10 gave after the learned potential's quench.", "known_error": "It was 4% from the measured density (root mean square) in 45 oxide glasses and dense films.", "g_per_cm3": 2.59}, "thermal_conductivity": {"method": "Calculated by the harmonic theory of Allen and Feldman, in r²SCAN+rVV10 without spin, by our plane-wave PAW DFT code. That relaxed each cell's atoms again at its volume, to 0.003 eV/Å, and found its force constants by perturbation theory, at 500 eV and Γ. They were interpolated to 4×4×4 wavevectors, with the long-ranged forces of the Born charges. A mode's diffusivity sums its couplings to the others by the heat flux, and we gave that sum's delta function a Gaussian's standard deviation of 1.4 meV, which is four spacings of the lower half of the modes. The modes have Bose–Einstein statistics, and the structure is frozen at every temperature. Anharmonicity, the long free paths of sound waves, any electrons' heat and a film's interfaces are left out.", "known_error": "It usually reads low, and it failed its check on films. For about 55 bulk oxide glasses at room temperature, it gave a median 0.8 of the measured value, and 0.65 to 1.1 for eight in ten. About a quarter of those were measured as diffusivities, which we multiplied by our own heat capacities. For 19 oxide and nitride films the median was 0.8 too, but that range was 0.5 to 1.6, and it predicted the changes between one laboratory's films no better than assuming none. In–Zn and In–Ga–Zn oxides read 0.45 to 0.75, and no oxide of Hf or Zr could be checked. Other temperatures are nearly unchecked, and the cold values can be much lower still, as Si₃N₄'s was at 100 K.", "numerical_tests": "In tests on three to fourteen oxide cells each, other k-points, a higher cutoff or HSE06 moved the value at 300 K by under 2%. Twice the atoms moved Al₂O₃'s by 2%, and SiO₂'s by −1 ± 8%. VASP's force constants, with our own sum, agreed within 3% in two cells.", "cautions": ["Some of these results are doubtful; see the notes after them."], "at_300_k_w_per_m_k": 0.817, "its_standard_error_over_the_cells": 0.02, "by_cell_at_300_k_w_per_m_k": {"1": 0.874, "2": 0.817, "3": 0.809, "4": 0.76, "5": 0.808, "6": 0.836}, "thermal_diffusivity_at_300_k_mm2_per_s": 0.43, "by_temperature_w_per_m_k": {"100 K": 0.434, "150 K": 0.588, "200 K": 0.691, "250 K": 0.763, "300 K": 0.817, "400 K": 0.892, "500 K": 0.938, "600 K": 0.969}, "notes_on_the_results": {"cautions": ["In cell 1, some interpolated modes away from Γ are imaginary, and are left out."]}}, "minimum_thermal_conductivity": {"method": "Cahill and Pohl's formula, for comparison, with the speeds of sound from Voigt's averages of VASP's r²SCAN+rVV10 elastic constants. For those a learned potential proposed how the ions follow a strain.", "known_error": "For about 75 oxides and nitrides, the value at 300 K was a median 1.0 times the measured one, and 0.7 to 1.6 for eight in ten. Such cells' Young's moduli average about a fifth under the measured ones, so the speeds are probably a tenth low.", "longitudinal_and_transverse_speeds_km_per_s": [5.63, 3.18], "at_300_k_w_per_m_k": 1.0, "at_high_temperature_w_per_m_k": 1.2}, "thermodynamics": {"method": "Our harmonic sums over the same r²SCAN+rVV10 modes of our DFT code, at constant volume.", "known_error": "They weren't checked against measurements. They leave out anharmonicity, expansion, the glass transition and the configurational entropy.", "heat_capacity_j_per_g_k": {"100 K": 0.283, "150 K": 0.434, "200 K": 0.555, "250 K": 0.653, "300 K": 0.733, "400 K": 0.852, "500 K": 0.932, "600 K": 0.986}, "vibrational_entropy_at_300_k_j_per_k_and_mole_of_atoms": 15.9, "zero_point_energy_mev_per_atom": 94.2}, "vibrations": {"method": "Our sums over the same harmonic r²SCAN+rVV10 modes and Allen–Feldman diffusivities of our DFT code, with the cells pooled. A participation ratio is 1 where all atoms share a mode's energy equally.", "known_error": "They weren't checked against measurements. In four cells of various glasses, VASP's wavenumbers agreed within about 5 cm⁻¹ (root mean square). So small a cell describes the lowest band poorly, and overstates a localised mode's participation ratio.", "columns": ["per cent of the modes", "their mean diffusivity in mm²/s", "per cent of the conductivity at 300 K", "their mean participation ratio at Γ", "per cent of the infrared intensity at Γ, by the Born charges of every cell"], "by_wavenumber_per_cm": {"0 to 100": [6.8, 0.804, 19.7, 0.41, 0.4], "100 to 200": [14.3, 0.615, 30.8, 0.41, 2.1], "200 to 300": [13.9, 0.448, 20.2, 0.41, 4.5], "300 to 400": [13.1, 0.315, 11.9, 0.45, 5.7], "400 to 500": [12.5, 0.295, 9.3, 0.44, 11.6], "500 to 600": [5.7, 0.194, 2.4, 0.37, 3.3], "600 to 700": [4.3, 0.205, 1.5, 0.31, 2.8], "700 to 800": [5.6, 0.196, 1.5, 0.26, 4.7], "800 to 900": [3.4, 0.095, 0.4, 0.15, 4.9], "900 to 1000": [6.0, 0.112, 0.5, 0.14, 22.8], "1000 to 1100": [8.9, 0.21, 1.1, 0.22, 25.2], "1100 to 1200": [5.0, 0.243, 0.6, 0.14, 10.7], "1200 to 1300": [0.6, 0.185, 0.0, 0.04, 1.2]}}, "dielectric_response": {"method": "Perturbation theory in r²SCAN+rVV10 by our DFT code, on a shifted 2×2×2 mesh, with the ions' part from the harmonic modes at Γ. One soft mode can dominate that part in a cell, so these are medians over every cell.", "known_error": "These weren't themselves checked against measurements. In 356 oxide cells both constants were a median 2% above those of a method in VASP, whose static constant erred by about 25% against measured oxides. That one was 1.6 to 1.8 times too high for five of nine films with much La or Zr, and only 0.4 to 0.6 of the four highest measured constants, those of Nb₂O₅, SrTa₂O₆, LaLuO₃ and a bismuth borate.", "electronic_dielectric_constant": 2.47, "static_dielectric_constant": 6.41, "mean_born_charges_e": {"Ca": 2.34, "O": -1.7, "Si": 3.14}}, "run_times": ["r²SCAN+rVV10 relaxation, perturbation theory with a field and Allen–Feldman sums in our DFT code, 6 runs (98 to 100 atoms): 340 to 450 s each on 16 vCPUs (AMD EPYC)."]}